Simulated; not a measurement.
{"material": "amorphous SiO₂/largely crystalline HfO₂ with an oxide layer of 50% Mg and 50% Sm", "family": "dipole layers between amorphous silica and largely crystalline hafnia", "design": {"dopant": "Mg", "codopant": "Sm", "share": 50}, "added_cations_1e14_per_cm2": {"Mg": 3.63, "Sm": 3.63}, "method": "Learned potentials made this structure. NEP89 quenched the two films, and PET-MAD relaxed them, and then, with every mass set to 25 u, melted the middle of the stack at 5000 K, held it at 3200 K for 4.5 ps, cooled it to 1400 K in 9 ps and then to 100 K, and relaxed it. r²SCAN in our DFT code at 500 eV (PAW, Γ point, dipole correction) then relaxed it for up to 12 steps, towards 0.12 eV/Å. Atoms tagged 0 stayed where the potentials put them, and those tagged 2 moved as one body. The undoped stacks' and crystalline oxides' values were calculated beforehand in our DFT code, with the same PAW files. A threshold shift is the vacuum step of a blank, which is the same stack with a layer of HfO₂, less this stack's. The learned potential is poor for open 4f shells, so it melted Y in place of Sm, and only the DFT relaxation tells the two apart. There Sm is trivalent, with its 4f electrons held in the core, so their levels are left out of the gap.", "check_against_measurements": "This method missed its check: for six elements, differences between mean shifts were 0.32 V off, where 0.25 was allowed and predicting no change gives 0.44. That supports a large change's direction, and not its size. The other quantities are unchecked. No measured shift was compared for Sm.", "limits": "There is no silicon channel, gate metal or fixed charge, and the layer was put at the interface by hand. The potentials have no explicit long-range electrostatics. PET-MAD's energies favour large dipoles more than r²SCAN's do, so it probably exaggerates differences between layers. The slab's free faces can set its gap. The melt's height is fixed by an assumed volume for each oxide, which the added thickness mostly repeats.", "note": "This is one small glass. Its step scatters from glass to glass by 0.6 to 1.2 V, depending on the layer, so only the mean of many is a prediction. A state's shares are as our DFT code divides it among the atoms, and another division would give other shares.", "caution": "Some of these results are doubtful; see the notes after them.", "zero_of_the_shifts": "The blank only adds HfO₂ to HfO₂, which should shift nothing, yet its vacuum step lies 0.26 ± 0.05 V from that of the stack with no layer, for an unknown cause. So the zero of these shifts is unsure by about that much, and those from the blank were mostly more negative than the measured ones.", "threshold_shift_of_all_cells_V": {"mean": -0.436, "standard_error": 0.072, "cells": 128, "mean_from_the_stack_with_no_layer": -0.172}, "r2SCAN": {"vacuum_step_hafnia_less_silica_eV": -1.721, "slab_gap_eV": 3.778, "highest_filled_state_shares": {"Si": 0.05, "O": 0.94, "Hf": 0.0, "Sm": 0.0, "Mg": 0.01}, "lowest_empty_state_shares": {"Si": 0.0, "O": 0.47, "Hf": 0.48, "Sm": 0.05, "Mg": 0.0}, "threshold_shift_V": 0.177, "largest_force_left_eV_per_angstrom": 0.052, "dopants": {"Mg": {"effective_coordination_number": 3.64, "oxygen_bond_angstrom": 1.974, "share_of_its_oxygens_on_Si": 0.64, "share_of_its_oxygens_on_Hf": 0.36}, "Sm": {"effective_coordination_number": 5.82, "oxygen_bond_angstrom": 2.359, "share_of_its_oxygens_on_Si": 0.46, "share_of_its_oxygens_on_Hf": 0.62}}, "Si_O_Si_bridges": 41, "oxygens_on_one_Si": 14, "O_O_bonds": 0}, "structure_from_the_learned_potentials": {"cell_angstrom": [10.5, 10.5, 29.0], "elements": "Si O Si Si Si O O O O Si O O Si O O O O O Si O O Si O O Si Si O Si O Si O O O O Si O O Si O Si O O O Si Si O Si Si Si O Si O O O Si O O O O O O O O Si O O O O O Si O O Hf O Hf O O O O O O Hf O O O Hf Hf O Hf O O Hf Hf Hf O O Hf O Hf O O Hf Hf Hf O Hf O O O Hf O O Hf Hf Hf O O O O O O Hf O O Hf O O O O O O O O O O Hf O O Hf Hf O O O O O Sm Mg O O O Sm O O Mg Mg Sm O Sm O O Mg O", "tags": "000010011100010000011100110110011101101110000110110000111001101111001000221212122212212122222111211121122122221122122121122111222221111112111111111111111111111111", "positions_angstrom": [[8.664, 9.329, 6.358], [10.185, 8.838, 6.297], [7.684, 6.596, 6.211], [7.259, 2.282, 8.637], [8.477, 10.33, 10.38], [2.057, 10.131, 6.279], [5.978, 1.662, 7.843], [1.583, 6.649, 11.51], [6.328, 7.619, 12.064], [2.801, 2.39, 9.241], [9.453, 3.037, 5.364], [3.985, 9.291, 7.754], [4.941, 5.082, 6.384], [9.991, 10.26, 9.731], [10.035, 4.465, 7.613], [1.264, 8.725, 8.342], [8.048, 9.364, 7.878], [1.68, 3.224, 8.41], [7.469, 8.053, 8.677], [5.374, 9.927, 12.923], [3.383, 7.48, 9.632], [5.807, 10.137, 14.474], [6.226, 5.941, 5.868], [8.746, 0.332, 5.747], [5.307, 4.429, 9.38], [2.618, 7.844, 11.018], [8.416, 2.32, 7.521], [9.344, 1.176, 13.037], [4.157, 3.248, 9.494], [5.539, 1.998, 6.297], [4.389, 0.881, 6.027], [9.305, 5.939, 11.741], [10.216, 7.625, 9.973], [7.708, 1.151, 9.777], [3.386, 0.126, 7.068], [2.203, 2.026, 10.7], [0.417, 4.977, 10.006], [2.026, 5.938, 6.231], [9.774, 3.634, 15.238], [5.194, 8.659, 11.919], [6.804, 3.698, 9.208], [6.88, 1.986, 5.374], [7.811, 8.13, 5.61], [4.512, 8.522, 9.055], [0.859, 4.606, 8.527], [0.156, 1.919, 12.364], [1.749, 2.336, 12.238], [1.22, 8.806, 6.721], [0.058, 6.317, 10.838], [5.491, 5.311, 10.671], [9.922, 4.499, 5.984], [8.8, 5.603, 5.589], [1.813, 5.718, 7.832], [5.887, 7.891, 8.536], [6.108, 5.03, 14.397], [6.703, 4.392, 15.77], [8.743, 0.061, 11.99], [4.932, 5.23, 7.988], [3.539, 5.602, 5.766], [1.68, 9.156, 10.84], [9.913, 0.662, 14.528], [0.9, 5.006, 5.468], [4.856, 9.342, 10.441], [0.507, 9.026, 9.709], [7.801, 8.816, 10.137], [5.568, 6.518, 14.702], [4.967, 3.49, 6.073], [1.839, 7.519, 5.978], [2.746, 1.654, 13.28], [8.409, 1.913, 5.95], [7.998, 6.759, 7.825], [3.024, 1.074, 8.312], [6.229, 5.23, 22.11], [7.34, 3.48, 21.82], [4.445, 0.016, 19.585], [10.062, 10.478, 21.622], [0.687, 6.979, 17.738], [7.671, 1.731, 23.634], [8.289, 1.683, 16.463], [4.862, 1.728, 23.586], [10.061, 3.473, 21.618], [3.564, 10.478, 23.209], [8.315, 2.377, 13.282], [2.092, 10.477, 21.817], [7.342, 10.482, 21.82], [0.975, 7.216, 15.717], [0.977, 1.727, 22.099], [8.752, 5.27, 18.872], [0.979, 8.728, 22.102], [2.42, 8.729, 23.631], [2.419, 1.73, 23.625], [8.816, 3.478, 23.207], [0.978, 5.226, 22.1], [9.765, 3.489, 19.513], [0.699, 1.847, 19.955], [7.326, 9.911, 14.865], [6.229, 8.732, 22.108], [4.849, 9.149, 15.403], [4.972, 7.178, 19.444], [5.711, 5.274, 19.945], [4.813, 10.48, 21.626], [10.14, 6.634, 19.411], [0.046, 2.076, 16.137], [8.816, 10.48, 23.209], [7.673, 5.229, 23.636], [8.902, 9.983, 16.077], [10.114, 1.729, 23.578], [4.863, 5.229, 23.584], [2.091, 6.978, 21.818], [6.226, 1.731, 22.109], [5.201, 0.428, 17.717], [2.246, 8.809, 16.312], [3.565, 6.977, 23.21], [3.562, 3.478, 23.209], [2.088, 8.588, 18.379], [10.059, 6.977, 21.618], [4.862, 8.727, 23.581], [6.015, 1.538, 19.984], [2.42, 5.228, 23.63], [5.931, 6.792, 17.622], [0.485, 8.618, 19.764], [8.818, 6.978, 23.21], [7.672, 8.734, 23.635], [2.654, 0.091, 18.286], [2.13, 2.244, 18.471], [8.085, 10.009, 17.988], [4.811, 6.978, 21.625], [10.114, 5.226, 23.575], [4.811, 3.478, 21.626], [2.092, 3.48, 21.813], [10.114, 8.723, 23.578], [9.868, 8.339, 15.629], [5.988, 8.806, 19.957], [3.44, 8.718, 19.872], [3.488, 7.157, 18.011], [4.539, 7.314, 16.168], [0.699, 6.015, 14.162], [7.341, 6.981, 21.825], [7.011, 1.364, 18.056], [4.894, 3.379, 19.516], [2.076, 1.968, 16.379], [6.316, 3.274, 18.106], [8.561, 1.95, 19.335], [3.517, 1.794, 19.919], [4.741, 4.253, 13.812], [9.754, 0.082, 19.343], [6.945, 5.085, 17.661], [0.691, 5.147, 19.994], [7.354, 4.928, 13.364], [2.937, 6.44, 15.341], [3.446, 0.268, 16.153], [5.217, 1.116, 14.865], [1.631, 3.941, 12.59], [4.457, 2.363, 13.625], [7.859, 2.994, 15.079], [2.859, 5.62, 13.349], [3.67, 7.889, 12.267], [9.863, 4.4, 13.256], [0.304, 3.198, 17.854], [10.491, 0.316, 17.262], [7.062, 5.932, 11.709], [3.32, 3.806, 18.418]]}, "structure_after_r2SCAN": {"cell_angstrom": [10.5, 10.5, 29.0], "elements": "Si O Si Si Si O O O O Si O O Si O O O O O Si O O Si O O Si Si O Si O Si O O O O Si O O Si O Si O O O Si Si O Si Si Si O Si O O O Si O O O O O O O O Si O O O O O Si O O Hf O Hf O O O O O O Hf O O O Hf Hf O Hf O O Hf Hf Hf O O Hf O Hf O O Hf Hf Hf O Hf O O O Hf O O Hf Hf Hf O O O O O O Hf O O Hf O O O O O O O O O O Hf O O Hf Hf O O O O O Sm Mg O O O Sm O O Mg Mg Sm O Sm O O Mg O", "tags": "000010011100010000011100110110011101101110000110110000111001101111001000221212122212212122222111211121122122221122122121122111222221111112111111111111111111111111", "positions_angstrom": [[8.664, 9.329, 6.358], [10.185, 8.838, 6.297], [7.684, 6.596, 6.211], [7.259, 2.282, 8.637], [8.432, 10.276, 10.329], [2.057, 10.131, 6.279], [5.978, 1.662, 7.843], [1.515, 6.616, 11.489], [6.258, 7.74, 12.198], [2.782, 2.374, 9.258], [9.453, 3.037, 5.364], [3.985, 9.291, 7.754], [4.941, 5.082, 6.384], [9.952, 10.234, 9.7], [10.035, 4.465, 7.613], [1.264, 8.725, 8.342], [8.048, 9.364, 7.878], [1.68, 3.224, 8.41], [7.469, 8.053, 8.677], [5.12, 10.024, 12.9], [3.368, 7.489, 9.634], [5.536, 9.904, 14.491], [6.226, 5.941, 5.868], [8.746, 0.332, 5.747], [5.286, 4.442, 9.395], [2.551, 7.813, 11.004], [8.416, 2.32, 7.521], [9.177, 0.978, 12.999], [4.115, 3.268, 9.55], [5.539, 1.998, 6.297], [4.389, 0.881, 6.027], [9.177, 5.944, 11.655], [10.184, 7.593, 9.913], [7.695, 1.133, 9.77], [3.386, 0.126, 7.068], [2.162, 1.91, 10.691], [0.378, 4.949, 10.008], [2.026, 5.938, 6.231], [9.482, 3.417, 15.156], [5.081, 8.704, 11.913], [6.775, 3.68, 9.233], [6.88, 1.986, 5.374], [7.811, 8.13, 5.61], [4.512, 8.522, 9.055], [0.859, 4.606, 8.527], [0.012, 1.716, 12.35], [1.626, 2.098, 12.233], [1.22, 8.806, 6.721], [-0.018, 6.3, 10.817], [5.476, 5.382, 10.648], [9.922, 4.499, 5.984], [8.8, 5.603, 5.589], [1.813, 5.718, 7.832], [5.887, 7.891, 8.536], [5.866, 4.707, 14.195], [6.426, 4.15, 15.616], [8.639, -0.128, 11.945], [4.932, 5.23, 7.988], [3.539, 5.602, 5.766], [1.61, 9.127, 10.844], [9.653, 0.415, 14.488], [0.9, 5.006, 5.468], [4.846, 9.373, 10.419], [0.468, 9.002, 9.688], [7.777, 8.753, 10.135], [5.033, 6.086, 14.463], [4.967, 3.49, 6.073], [1.839, 7.519, 5.978], [2.562, 1.31, 13.272], [8.409, 1.913, 5.95], [7.998, 6.759, 7.825], [3.024, 1.074, 8.312], [5.752, 4.875, 22.051], [6.864, 3.125, 21.76], [4.0, -0.313, 19.503], [9.585, 10.122, 21.563], [0.336, 6.61, 17.69], [7.194, 1.376, 23.574], [7.936, 1.449, 16.387], [4.385, 1.372, 23.526], [9.584, 3.118, 21.558], [3.088, 10.122, 23.149], [8.102, 2.149, 13.19], [1.615, 10.121, 21.757], [6.865, 10.127, 21.761], [0.632, 6.864, 15.649], [0.5, 1.372, 22.04], [8.32, 4.935, 18.8], [0.502, 8.372, 22.042], [1.943, 8.373, 23.572], [1.943, 1.375, 23.565], [8.34, 3.122, 23.147], [0.502, 4.871, 22.04], [9.283, 3.161, 19.475], [0.226, 1.523, 19.907], [7.052, 9.588, 14.774], [5.753, 8.376, 22.049], [4.538, 8.819, 15.236], [4.553, 6.843, 19.364], [5.255, 4.93, 19.892], [4.336, 10.125, 21.566], [9.737, 6.283, 19.323], [-0.367, 1.856, 16.116], [8.339, 10.124, 23.149], [7.196, 4.873, 23.576], [8.615, 9.668, 15.986], [9.637, 1.373, 23.519], [4.386, 4.874, 23.525], [1.614, 6.622, 21.758], [5.749, 1.375, 22.05], [4.76, 0.062, 17.647], [1.82, 8.491, 16.182], [3.088, 6.621, 23.15], [3.086, 3.122, 23.149], [1.674, 8.286, 18.288], [9.582, 6.621, 21.559], [4.386, 8.372, 23.522], [5.569, 1.198, 19.887], [1.943, 4.872, 23.571], [5.554, 6.426, 17.523], [0.085, 8.244, 19.709], [8.342, 6.623, 23.15], [7.196, 8.379, 23.576], [2.216, -0.23, 18.203], [1.677, 1.934, 18.444], [7.624, 9.708, 17.798], [4.335, 6.623, 21.566], [9.638, 4.87, 23.515], [4.335, 3.122, 21.567], [1.615, 3.124, 21.754], [9.638, 8.368, 23.518], [9.485, 7.969, 15.644], [5.57, 8.442, 19.891], [2.999, 8.377, 19.806], [3.154, 6.948, 17.872], [4.228, 6.99, 16.071], [0.462, 5.812, 14.01], [6.864, 6.626, 21.766], [6.552, 1.067, 17.894], [4.451, 3.049, 19.445], [1.646, 1.754, 16.367], [5.809, 2.958, 17.959], [8.059, 1.661, 19.216], [3.071, 1.453, 19.859], [4.674, 3.749, 13.552], [9.27, -0.278, 19.27], [6.57, 4.732, 17.53], [0.242, 4.793, 19.945], [7.18, 4.838, 13.256], [2.602, 6.066, 15.399], [2.98, 0.008, 15.963], [5.01, 0.868, 14.992], [1.529, 3.686, 12.59], [4.405, 1.833, 13.393], [7.581, 2.742, 14.976], [2.814, 5.379, 13.305], [3.599, 7.908, 12.237], [9.645, 4.176, 13.081], [-0.144, 2.911, 17.844], [10.122, 0.014, 17.192], [7.0, 6.06, 11.732], [2.852, 3.512, 18.421]]}, "notes_on_the_results": {"known_limit": "Where our DFT code holds a lanthanide's 4f shell in the core, it uses pslibrary's PAW files with an added f projector. That projector was set by agreement with VASP, so a repeat in VASP isn't wholly independent. "}, "run_times": ["melt and quench of 2 cells with the learned potential PET-MAD, 64 runs (162 atoms): 2,073 to 5,385 s each on 4 vCPUs (AMD EPYC, Intel Xeon).", "r²SCAN relaxation in our DFT code, 128 runs (162 atoms): 126 to 837 s each on 16 vCPUs (AMD EPYC, Intel Xeon).", "HSE06 single point in our DFT code, 4 runs (162 atoms): 454 to 574 s each on 16 vCPUs (AMD EPYC)."]}